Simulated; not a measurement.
{"formula": "Ba2PtH6", "space_group": "Cmce", "property": "dielectric response", "method": {"name": "r²SCAN perturbation theory, at 0 K", "program": "dft", "known_error": "In our tests against measurements, in r²SCAN, electronic permittivities over 5, in transition metals' compounds, were typically 16% too high (12 crystals), and static ones under 20 in those compounds were 13% off (10, mostly measured at room temperature)."}, "notes": ["The indices and the reflectance, at normal incidence, hold well below the gap and above the vibrations, and the polarisability is by Clausius and Mossotti's relation. A single permittivity is a mean over directions, and the single index and the reflectance follow from the mean electronic permittivity. The principal indices are listed lowest first, and the birefringence is their spread.", "Tensors have x along a and y in the plane of a and b, and a Born tensor is that of the atom at its site's listed position, with a row for each direction of the field. An element's sites are numbered in the structure's order.", "The listed frequencies are harmonic, at Γ and transverse, with each degenerate set given once. Stability away from Γ wasn't calculated.", "The values leave out spin–orbit coupling.", "The remaining notes are on the crystal's structure and ground state.", "The gap in r²SCAN is typically 20 to 30% too narrow, by our tests."], "caution": "Some of these results are doubtful; see the notes after them.", "structure": {"cell": {"a": 14.505, "b": 5.991, "c": 5.992}, "sites": [["Ba", "8d", 0.3584, 0, 0], ["Pt", "4a", 0, 0, 0], ["H", "8d", 0.114, 0, 0], ["H", "8e", 0.25, 0.2502, 0.25], ["H", "8f", 0, 0.1965, 0.1965]], "relaxed_in": "r²SCAN", "starting_structure": "a calculated one from the Materials Project"}, "values": {"static_permittivity": 13.7, "electronic_permittivity": 5.71, "ionic_permittivity": 8.01, "refractive_index": 2.39, "principal_refractive_indices": [2.147, 2.502, 2.503], "birefringence": 0.356, "reflectance_below_the_gap": 0.168, "electronic_polarisability_Å3_per_formula_unit": 19.0, "static_permittivity_tensor": [[12.9, 0, 0], [0, 14.1, 0], [0, 0, 14.1]], "electronic_permittivity_tensor": [[4.61, 0, 0], [0, 6.26, 0], [0, 0, 6.26]], "born_charges_e": [{"site": "Ba", "mean": 2.46, "tensor": [[2.51, 0, 0], [0, 2.43, 0.09], [0, -0.07, 2.43]]}, {"site": "Pt", "mean": -0.77, "tensor": [[-0.51, 0, 0], [0, -0.89, 0.59], [0, 0.6, -0.89]]}, {"site": "H1", "mean": -0.35, "tensor": [[-1.0, 0, 0], [0, -0.03, 0.21], [0, 0.21, -0.03]]}, {"site": "H2", "mean": -1.13, "tensor": [[-1.3, 0, 0], [0, -1.05, 0], [0.02, 0, -1.05]]}, {"site": "H3", "mean": -0.59, "tensor": [[0.05, 0, 0], [0, -0.91, -0.66], [0, -0.66, -0.91]]}], "infrared_active_frequencies_cm-1": [50, 52, 76, 76, 77, 94, 115, 712, 716, 716, 760, 834, 834, 848, 848, 856, 877, 877, 886, 1545, 1545, 1688], "permittivity_that_each_adds": [0.51, 0.54, 1.39, 2.04, 1.35, 0.01, 0.0, 0.0, 0.55, 0.55, 0.0, 0.01, 0.01, 0.02, 0.01, 0.56, 0.01, 0.01, 0.1, 0.12, 0.12, 0.06], "other_optical_frequencies_cm-1": [59, 77, 79, 79, 90, 90, 112, 125, 402, 405, 436, 436, 463, 543, 713, 759, 769, 816, 816, 822, 823, 869, 892, 904, 1688, 1872, 1884, 2038, 2041], "highest_polar_longitudinal_frequency_cm-1": 1729}, "ground_state": {"method": "r²SCAN", "program": "dft", "energy_above_hull_meV_per_atom": 0, "magnetic_order": "none"}, "notes_on_the_results": {"notes": ["The k-mesh may be coarse for the vibrations. It wasn't refined further, since a small error in their forces would change the static permittivity by under 4%.", "Of the 8.01 that the ions add to the mean permittivity, 2.04 comes from the vibration at 76 cm⁻¹ (kinetic energy 57% Pt and 42% Ba), 1.39 from that at 76 cm⁻¹ (58% Pt and 41% Ba) and 1.35 from that at 77 cm⁻¹ (60% Pt and 39% Ba). The lowest vibration that adds 0.1 or more is at 50 cm⁻¹ (91% Pt), and adds 0.51. The polar vibrations' mean frequency, weighted by what each adds and taken over inverse squares, is 81 cm⁻¹.", "The lowest optical vibration's kinetic energy is 91% Pt, and the highest one's 100% H.", "The structure's symmetry forbids piezoelectricity."]}, "run_times": {"this_property": ["r²SCAN DFPT Γ-point phonons, permittivity and Born charges with their ground state (18 atoms, 75 k-points, 6×6×6 k-mesh for the density and further k-points of its own for the field's response): 72 s on 16 vCPUs (AMD EPYC)."]}}